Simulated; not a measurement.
{"formula": "YVO4", "space_group": "I4_1/amd", "property": "the optical frequencies, with the atoms that move in each", "method": {"name": "lattice dynamics at Γ, starting from the crystal as relaxed in vdW-DF2", "program": "VASP 6.6.1", "run_in": "vdW-DF2", "as_run": ["VASP calculated the vibrations at Γ from displacements in vdW-DF2, for the relaxed crystal."], "in_general": "The harmonic frequencies at the zone centre of the primitive cell are calculated in the ground state's own method and magnetic order, for a metal or an insulator. They leave out the longitudinal shift, anharmonicity and the rest of the zone, so they can't show that a crystal is stable. Against 15 or more crystals' measurements, r²SCAN's and HSE06's highest frequency was typically 2 or 3% off, more if soft. Our DFT code gives the force constants, or VASP the forces on displaced atoms, from which our own scripts take them. The scripts impose the crystal's symmetry and the acoustic sum rule, and find the modes."}, "notes": ["VASP calculated the vibrations at Γ from displacements in vdW-DF2, for the relaxed crystal."], "values": {"lowest_optical_vibration_at_Γ_in_cm⁻¹": 97, "highest_vibration_at_Γ_without_the_longitudinal_shift_in_cm⁻¹": 850}, "structure": {"origin_choice": 2, "cell": {"a": 7.255, "c": 6.441}, "sites": [["Y", "4a", 0, 0.75, 0.125], ["V", "4b", 0, 0.25, 0.375], ["O", "16h", 0, 0.0653, 0.2022]], "relaxed_in": "vdW-DF2", "starting_structure": "a measured one from the Crystallography Open Database"}, "notes_on_the_results": {"notes": ["Optical vibrations at Γ in cm⁻¹, each with the element that has the largest share of its kinetic energy: 97 (100% O), 130 (×2, 57% Y), 148 (90% Y), 153 (×2, 83% O), 176 (100% O), 190 (×2, 40% Y), 207 (52% Y), 241 (×2, 83% O), 243 (×2, 44% O), 250 (50% O), 257 (100% O), 302 (×2, 80% O), 338 (100% O), 357 (100% O), 374 (×2, 86% O), 426 (65% O), 428 (100% O), 463 (79% O), 740 (×2, 68% O), 770 (62% O), 778 (68% O), 792 (×2, 71% O), 835 (100% O), 850 (100% O). In a polar crystal these are the transverse frequencies.", "Each element's frequency in cm⁻¹, if one of its atoms moved in every primitive cell, all in step, with the other atoms held, as a root mean square over sites and directions: Y 171, V 483 and O 470. The root mean square of all the frequencies at Γ, with the three acoustic ones as zero, is 437 cm⁻¹."]}, "run_times": {"this_calculation": ["VASP, vdW-DF2 forces in one displaced cell for Γ phonons, 12 runs (12 atoms, 5×5×5 k-mesh): 3.0 to 7.1 min each on 16 vCPUs, summing to 59 min."]}}